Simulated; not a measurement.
{"formula": "Y3Pt3Al", "space_group": "Cmcm", "property": "orbital make-up of the electronic states", "method": {"name": "r²SCAN, with Löwdin's projections of the states", "program": "our DFT code", "known_error": "In our tests on 61 crystals, our DFT code and VASP agreed within 0.05 eV on a centre and 1 point on a share nine times in ten, but another choice of orbitals often changes a share by 10 to 60% of itself, and typically moves a centre by 0.1 eV, or by 0.3 for an early metal's d and 0.7 for a metal's p."}, "notes": ["Our DFT code projects the states on free atoms' orbitals, made orthogonal by Löwdin's method, and our own script averages over energy, so counts and shares are approximate.", "A shell's centre is the mean energy of the middle 80% of its filled states, over all its element's atoms, and its marks are the means around their 10% and 90% points. Its count includes its share of the bonds, so a formally empty shell has one too.", "Energies are from the Fermi level, and states are counted down to −12 eV, or −17 for Y 4d and Al 3p. A shell may have gaps between its marks, so its centre is a mean and needn't be a level. Weight in a distant band can pull a mark far out, and the centre too.", "Densities of states are of both spins, and are converged to about 5%, except beside narrow peaks and in dips. Those at the Fermi level are averaged over about 0.1 eV, so beside a steep edge they take in its tail.", "The rest of the states lies in shells that aren't named, such as most elements' outer s, or in no orbital, as between the atoms. Most metals' empty p shells aren't projected on, so their neighbours' counts and shares take in part of that weight.", "The d shell of Y is wide enough to take in part of the neighbours' states, so its weight in the filled states and at the Fermi level can be too high.", "These states are calculated without spin–orbit coupling, which would split Pt 5d."], "values": {"filled_shells": {"Y 4d": {"electrons_per_atom": 2.0, "centre_eV": -2.64, "lower_mark_eV": -5.2, "upper_mark_eV": -0.3}, "Pt 5d": {"electrons_per_atom": 9.0, "centre_eV": -3.79, "lower_mark_eV": -5.0, "upper_mark_eV": -2.4}, "Al 3p": {"electrons_per_atom": 2.3, "centre_eV": -3.33, "lower_mark_eV": -6.1, "upper_mark_eV": -0.4}}, "states_at_the_fermi_level_per_eV_per_atom": 0.5, "mean_states_per_eV_per_atom_in_ranges_from_the_fermi_level": {"−1.5 to 0 eV": 0.48, "−0.3 to 0 eV": 0.53, "0 to 0.3 eV": 0.69, "0 to 1.5 eV": 0.68}, "shares_at_the_fermi_level_percent": {"Y 4d": 52, "Al 3p": 16, "Pt 5d": 11, "the rest": 21}, "states_at_the_fermi_level_per_eV_per_atom_of_its_element": {"Y 4d": 0.61, "Pt 5d": 0.13, "Al 3p": 0.56}}, "structure": {"cell": {"a": 4.001, "b": 10.471, "c": 14.35}, "sites": [["Y", "4c", 0, 0.0149, 0.25], ["Y", "8f", 0, 0.2894, 0.1083], ["Pt", "4c", 0, 0.7388, 0.25], ["Pt", "8f", 0, 0.4248, 0.5884], ["Al", "4a", 0, 0, 0]], "relaxed_in": "r²SCAN", "starting_structure": "a calculated one from the Alexandria database"}, "ground_state": {"method": "r²SCAN", "program": "our DFT code", "energy_above_hull_meV_per_atom": 61, "magnetic_order": "none"}, "notes_on_the_results": {"notes": ["Within 1.5 eV of the Fermi level the density of states, per eV and atom and averaged over about 0.1 eV, is highest (0.95) at +0.35 eV. Within 1.5 eV of the Fermi level it is lowest (0.34) at −1.00 eV."]}, "run_times": {"this_property": ["Our DFT code, r²SCAN single point with density of states (14 atoms, 300 k-points, 1,620-point k-mesh for the density of states): 62 s on 16 vCPUs (AMD EPYC)."]}}